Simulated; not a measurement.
{"formula": "ZnSe", "space_group": "Fm-3m", "property": "surface energy and work function", "of": {"face": "(1 1 0)", "termination": "ZnSe, with ZnSe at 1.88 Å beneath it as cut"}, "method": {"name": "r²SCAN on a slab", "program": "dft", "known_error": "In our r²SCAN tests, work functions were 0.2 eV too low on average and up to 0.7 (37 faces of 16 crystals), and five elements' mean surface energies within 21% of measurement; compounds' are untested."}, "notes": ["The surface stress is rough: in our test on one face of a metal, it went from 0.8 to 1.9 N/m with the mesh and the thickness.", "The cut breaks 20.0 Zn–Se (2.66 Å) bonds per nm², for the two new faces together.", "The slab is bare and stoichiometric. A learned potential (PET-OMat) chose its cut and starting positions, from which r²SCAN relaxed it, with its middle held. A reconstruction may have been missed, and no other thickness was tried."], "structure": {"cell": {"a": 5.316}, "sites": [["Zn", "4a", 0, 0, 0], ["Se", "4b", 0.5, 0.5, 0.5]], "relaxed_in": "r²SCAN", "starting_structure": "a calculated one from the Materials Cloud three-dimensional crystals database, as copied in the data set Massive Atomic Diversity", "slab": {"atoms": 16, "thickness_A": 15.0, "surface_cell": {"a": 3.76, "b": 5.32, "gamma": 90.0}}}, "values": {"surface_energy_J_per_m2": 0.5, "work_function_eV": 5.11, "tensile_surface_stress_averaged_over_directions_N_per_m": 0.8, "outer_atoms_move_out_from_slab_middle_A": {"Zn": -0.24, "Se": 0.12}}, "measured": ["Measured on ZnSe (F-43m): surface energy 0.6 J/m² ((110) face, fracture energy, fracture experiments).", "Measured on ZnSe (F-43m): work function 4.84 eV."], "ground_state": {"method": "r²SCAN", "program": "dft", "energy_above_hull_meV_per_atom": 319, "magnetic_order": "none"}, "notes_on_the_results": {"notes": ["Another cut of this face gives 0.33 J/m².", "The remaining notes are on the crystal's structure and ground state.", "The crystal lies 319 meV per atom above another structure of this formula, a measured one (COD 9008857) in space group F-43m."]}, "run_times": {"this_property": ["The learned potential PET-OMat, first guess at the structure, which DFT may not use (2 atoms): 9 s on 4 vCPUs (Intel Xeon).", "The learned potential PET-OMat, screening and relaxations of candidate slabs, 4 runs (at most 112 atoms): from 28 s to 2.0 min (both of those: 1 face) on 16 vCPUs, summing to 4.8 min.", "r²SCAN relaxation in a fixed cell, 5 runs (cell with vacuum): from 10 s (12 atoms, 100 k-points, 4 steps) to 95 s (52 atoms, 28 k-points, 5 steps) on 16 vCPUs (AMD EPYC), summing to 3.1 min.", "r²SCAN single point, 5 runs: from 8 s (2 atoms, 6,655 k-points) to 53 s (4 atoms, 3,080 k-points) on 4 vCPUs (AMD EPYC), summing to 2.0 min.", "r²SCAN single point, 5 runs: from 25 s (4 atoms, 3,025 k-points) to 75 s (52 atoms, 55 k-points, cell with vacuum) on 16 vCPUs (AMD EPYC), summing to 3.5 min.", "Together these used 3.2 vCPU-hours.", "These runs were for 5 cuts of its faces together."]}}